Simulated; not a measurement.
{"formula": "SrBi5O9", "space_group": "P1", "property": "relaxed structure and formation energy", "method": {"name": "r²SCAN+rVV10", "program": "dft", "known_error": "On layered crystals in our tests, it missed measured formation enthalpies by 0.08 eV per atom and volumes by 1.9% on average. Its competing phases and elements may have used any of our builds. Put on one zero, their energies agreed within 0.13 meV per atom in nine of ten, but about one magnetic run in fifty ended in another state."}, "notes": ["The values with spin–orbit coupling rest on a further run, with no atom moved and the spins started along c. All the others leave it out. In our tests on four compounds of Pb, formation energies lay 0.12 eV per atom below measured enthalpies on average without the coupling, and 0.03 below with it.", "The hull is built from a list of measured and predicted phases of these elements, in the same method. Most of those were relaxed by a learned potential and then loosely by DFT, which in a few left the potential's cell as it was.", "Without spin–orbit coupling, which lowers free atoms of Tl, Pb, Bi and Po, the cohesive energy is too high.", "A label such as Bi1 counts that element's sites, in the structure's order.", "The formation energy is relative to fcc Sr (ferromagnetic in r²SCAN+rVV10, unlike the real metal; the moments lower that metal by about 8 meV per Sr atom), rhombohedral Bi and O₂ molecules.", "Its gap is called direct or indirect in the zone of the magnetic cell, which is twice as large as the crystal's primitive cell and folds its bands.", "Where the moments lie on non-metals, the gap in r²SCAN+rVV10 can be far narrower than a hybrid functional's.", "r²SCAN+rVV10 can choose the wrong magnetic order, or give one to a crystal that really has none."], "caution": "Some of these results are doubtful; see the notes after them.", "structure": {"cell": {"a": 4.06, "b": 6.722, "c": 9.657, "alpha": 81.25, "beta": 77.74, "gamma": 89.13}, "sites": [["Sr", "1a", 0, 0, 0], ["Bi", "1a", 0.1295, 0.4011, 0.653], ["Bi", "1a", 0.3332, 0.1252, 0.33], ["Bi", "1a", 0.5155, 0.4981, 0.9953], ["Bi", "1a", 0.6625, 0.9061, 0.6658], ["Bi", "1a", 0.8094, 0.5855, 0.314], ["O", "1a", -0.0066, 0.3629, 0.8713], ["O", "1a", 0.1844, 0.0665, 0.6827], ["O", "1a", 0.3303, 0.4829, 0.2716], ["O", "1a", 0.4497, 0.1697, 0.1063], ["O", "1a", 0.567, 0.8559, 0.8843], ["O", "1a", 0.5863, 0.5739, 0.6597], ["O", "1a", 0.7641, 0.2659, 0.41], ["O", "1a", 0.8367, 0.9106, 0.2909], ["O", "1a", 0.9124, 0.613, 0.09]], "relaxed_in": "r²SCAN+rVV10", "before_relaxation": {"source": "a calculated one from the Alexandria database", "space_group": "P1", "cell": {"a": 4.061, "b": 6.883, "c": 9.934, "alpha": 82.02, "beta": 78.28, "gamma": 89.76}, "sites": [["Sr", "1a", 0, 0, 0], ["Bi", "1a", 0.1474, 0.3949, 0.6589], ["Bi", "1a", 0.3339, 0.1297, 0.324], ["Bi", "1a", 0.5164, 0.4977, 0.9991], ["Bi", "1a", 0.6593, 0.8983, 0.6698], ["Bi", "1a", 0.8377, 0.5873, 0.3099], ["O", "1a", 0.0303, 0.3621, 0.8746], ["O", "1a", 0.1629, 0.0589, 0.6757], ["O", "1a", 0.3611, 0.4817, 0.2613], ["O", "1a", 0.4512, 0.1678, 0.1025], ["O", "1a", 0.5581, 0.8477, 0.886], ["O", "1a", 0.6437, 0.567, 0.6519], ["O", "1a", 0.796, 0.2683, 0.403], ["O", "1a", 0.8567, 0.9113, 0.3015], ["O", "1a", 0.9424, 0.6221, 0.0873]]}}, "values": {"formation_energy_eV_per_atom": -1.49, "energy_above_hull_meV_per_atom": 95, "cohesive_energy_eV_per_atom": 4.18, "band_gap_eV": 0.82, "gap_is_direct": false, "least_direct_gap_eV": 0.84, "density_g_per_cm3": 8.33, "volume_Å3_per_atom": 16.97, "magnetic_order": "antiferromagnetic", "kind_of_order_is_decided_in_this_method": false, "net_moment_μB_per_formula_unit": 0.0, "formation_energy_with_spin_orbit_eV_per_atom": -1.349, "band_gap_with_spin_orbit_eV": 0.77, "dimensions_of_bonding": 2, "is_polar": true, "nearest_neighbours_Å": {"Bi–O": 2.04, "Sr–O": 2.55}, "neighbours": {"Sr": "8 O at 2.55 to 2.96 Å [SrO₈ cube]", "Bi1 and Bi4": "4 O at 2.04 to 2.47 Å [BiO₄, with angles of 85 to 126°]", "Bi2": "6 O at 2.09 to 2.62 Å", "Bi3": "7 O at 2.22 to 2.87 Å [1 more O at 3.16 Å]", "Bi5": "5 O at 2.09 to 2.21 Å", "O1": "3 Bi (1 at 2.04, 1 at 2.31 and 1 at 2.87 Å) and 1 Sr at 2.57 Å", "O2": "3 Bi (1 at 2.19, 1 at 2.24 and 1 at 2.44 Å) and 1 Sr at 2.96 Å", "O3": "4 Bi at 2.19 to 2.60 Å", "O4": "2 Bi at 2.09 and 2.30 Å (116° apart) and 2 Sr at 2.58 and 2.63 Å", "O5": "2 Bi at 2.04 and 2.47 Å and 2 Sr at 2.55 and 2.58 Å", "O6 and O7": "3 Bi at 2.20 to 2.50 Å", "O8": "3 Bi (1 at 2.16, 1 at 2.48 and 1 at 2.62 Å) and 1 Sr at 2.72 Å", "O9": "3 Bi (1 at 2.09, 1 at 2.22 and 1 at 2.58 Å, the nearest two 116° apart) and 1 Sr at 2.62 Å"}, "shortest_distances_of_other_pairs_Å": {"Bi–Bi": 3.64, "Sr–Bi": 3.75}, "lowest_mixture_of_other_formulas": [{"formula": "Bi2O3", "space_group": "P2_1/c", "share_of_atoms": 0.667, "formation_energy_eV_per_atom": -1.346, "structure_is_from": "the Materials Project"}, {"formula": "SrBiO3", "space_group": "P2_1/c", "share_of_atoms": 0.333, "formation_energy_eV_per_atom": -2.065, "structure_is_from": "the Materials Project"}], "energy_above_that_mixture_meV_per_atom": 95}, "notes_on_the_results": {"notes": ["DFT reaches this structure both by itself and after a learned potential has taken the relaxation's first steps. No distortion of lower symmetry was looked for, except any that an order of spins or orbitals brings, so the crystal may be unstable against one.", "Through its 8 O, Sr shares edges with 2 Sr and 10 Bi. Through its 4 to 7 O, each Bi shares edges with 1 to 4 Sr and 0 to 5 Bi, and corners with 2 to 8 Bi.", "The strongest bonds, judged by their lengths, form layers, and the shortest contact between those is Bi–O at 3.15 Å.", "Learned potentials relaxed some other structures of this formula and put them higher, and DFT didn't calculate them, so one may still be lower.", "The magnetic order is undecided, since the lowest states are too close to rank with confidence.", "The gap depends on the order: in r²SCAN+rVV10 and on the same k-points, another state, with a net moment of 1.0 μB per formula unit, has a gap that is 0.34 eV narrower.", "Spin–orbit coupling changes the gap by at most a third, and on average narrows the direct gaps by under a third of the least one, so the bands are taken not to be inverted by it. Its band edges weren't searched for again with spin–orbit coupling, so its gap with that may be too wide."]}, "run_times": {"relaxation_and_ground_state": ["The learned potential PET-MAD, first guess at the structure, which DFT may not use (15 atoms): 13 s on 4 vCPUs (Intel Xeon).", "r²SCAN+rVV10 single point, 20 runs (spin-polarised): from 7 s (15 atoms, 48 k-points, light settings) to 17 s (30 atoms, 24 k-points, light settings) on 16 vCPUs, summing to 3.9 min.", "r²SCAN+rVV10 single point (15 atoms, 48 k-points, light settings): 17 s on 4 vCPUs (AMD EPYC).", "r²SCAN+rVV10 relaxation, 4 runs (spin-polarised): from 25 s (15 atoms, 162 k-points, 2 steps) to 2.7 min (30 atoms, 81 k-points, 7 steps) on 16 vCPUs (AMD EPYC), summing to 4.5 min.", "r²SCAN+rVV10 single point with band energies, 2 runs (30 atoms, 81 k-points, spin-polarised): 2.3 min (bands at 81 k-points) and 2.4 min (bands at 178 k-points) on 16 vCPUs (AMD EPYC).", "r²SCAN+rVV10 single point with band energies (30 atoms, 30 k-points, bands at 12 k-points, spin-polarised): 1.9 min on 4 vCPUs (Intel Xeon 6975P-C).", "r²SCAN+rVV10+SOC single point with band energies (30 atoms, 30 k-points, bands at 12 k-points): 10 min on 16 vCPUs (AMD EPYC).", "Together these used 6.3 vCPU-hours."]}}